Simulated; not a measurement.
{"formula": "BaRhZn2", "space_group": "R-3m", "property": "electric field gradients and quadrupole couplings", "method": {"name": "r²SCAN", "program": "dft", "known_error": "In our tests on 74 crystals, 83 quadrupole couplings of various elements lay typically 10% from the measured ones, and within 25% four times in five, though small ones can be far off."}, "notes": ["The gradients are for atoms at rest. Vzz is the tensor's principal value of largest size. A coupling is the size of eQVzz/h, for the isotope's tabulated quadrupole moment Q (Stone, IAEA, INDC(NDS)-0833, 2021)."], "caution": "Some of these results are doubtful; see the notes after them.", "values": {"sites": {"Ba": {"Vzz_1e21_V_per_m2": -15.6, "asymmetry": 0.0, "isotope": "137Ba", "quadrupole_coupling_size_MHz": 89.0, "highest_NQR_line_MHz": 44.5}, "Rh": {"Vzz_1e21_V_per_m2": 3.89, "asymmetry": 0.0}, "Zn": {"Vzz_1e21_V_per_m2": 7.96, "asymmetry": 0.0, "Vzz_axis": "along c", "isotope": "67Zn", "quadrupole_coupling_size_MHz": 23.5, "highest_NQR_line_MHz": 7.04}}}, "structure": {"cell": {"a": 4.351, "c": 17.174}, "sites": [["Ba", "3a", 0, 0, 0], ["Rh", "3b", 0, 0, 0.5], ["Zn", "6c", 0, 0, 0.192]], "relaxed_in": "r²SCAN", "starting_structure": "a calculated one from the Alexandria database"}, "ground_state": {"method": "r²SCAN", "program": "dft", "energy_above_hull_meV_per_atom": 23, "magnetic_order": "none"}, "notes_on_the_results": {"notes": ["At Ba and Rh, a coarser mesh of k-points may change the gradient by up to a quarter, or by 0.04 × 10²¹ V/m² where it is small.", "The remaining notes are on the crystal's structure and ground state.", "Another structure of this formula, one from Alexandria in space group Cmcm, lies 11 meV per atom below the crystal."]}, "run_times": {"this_property": ["r²SCAN single point with electric field gradients, 2 runs (4 atoms): 10 s (5,324 k-points) and 22 s (12,800 k-points) on 16 vCPUs (AMD EPYC)."]}}